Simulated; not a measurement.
{"formula": "C11H11CuN3O8", "space_group": "P-1", "property": "refractive index and optical absorption", "method": {"name": "r²SCAN+rVV10 by independent particles, moved to HSE06's gap, without excitons, local fields, phonons or spin–orbit coupling", "program": "dft", "known_error": "We have no test on magnets, and in our tests on 54 other crystals with direct gaps over 1.2 eV, it missed the refractive index measured below the gap by 3% on average."}, "notes": ["In a magnet one shift for all transitions is crude, and those within an ion's own shell, which colour many such crystals, are missing. Local fields, which are strong in a molecule or a molecular ion, would lower the index most along its bonds, and can halve the birefringence, though they hardly changed a carbonate's.", "The onsets share the error of HSE06's gap. In our tests on nine magnetic oxides of copper, HSE06's gap was always wider than the measured one, by 1.4 eV on average.", "Coordinates of k are in the reciprocal axes of the conventional cell.", "The remaining notes are on the crystal's structure and ground state.", "r²SCAN binds monovalent Cu in oxides too weakly against divalent Cu and the metal, by about 0.1 eV for each Cu atom in our test against measurement. So it makes Cu₂O unstable against CuO and Cu, though the real one is stable.", "Without a U, the gap in r²SCAN+rVV10 of a compound with moments on an open d shell can be several times too narrow.", "r²SCAN+rVV10 can choose the wrong magnetic order, or give one to a crystal that really has none."], "caution": "The crystal's structure or ground state is in some doubt; see the notes after the results.", "values": {"refractive_index_at_long_wavelengths": 1.76, "electronic_permittivity": 3.08, "refractive_index_at_589_nm": 1.81, "refractive_index_at_589_nm_by_polarisation": {"at 30° from a": 1.55, "at 13° from c": 1.86, "at 24° from b": 1.99}, "birefringence_at_long_wavelengths": 0.378, "birefringence_at_589_nm": 0.443, "abbe_number": 17, "onset_of_direct_absorption_at_1_per_μm_eV": 3.23, "onset_above_band_gap_eV": 0.24, "onset_of_direct_absorption_at_10_per_μm_eV": 4.05, "direct_absorption_at_589_nm_per_μm": 0, "efficiency_of_an_ideal_solar_cell_0.5_μm_thick_by_direct_absorption_percent": 1.9}, "structure": {"cell": {"a": 6.844, "b": 8.947, "c": 11.548, "alpha": 67.3, "beta": 88.23, "gamma": 82.52}, "sites": [["Cu", "2i", 0.2434, 0.2532, 0.2535], ["C", "2i", 0.0159, 0.2481, 0.4653], ["C", "2i", 0.0881, 0.8309, 0.6067], ["C", "2i", 0.2015, 0.8533, 0.0724], ["C", "2i", 0.2106, 0.9585, 0.1338], ["C", "2i", 0.2401, 0.8939, 0.9442], ["C", "2i", 0.2564, 0.1127, 0.0599], ["C", "2i", 0.2879, 0.0471, 0.8716], ["C", "2i", 0.2929, 0.1558, 0.9309], ["C", "2i", 0.3125, 0.3644, 0.9825], ["C", "2i", 0.3319, 0.358, 0.4498], ["C", "2i", 0.4713, 0.4196, 0.3418], ["O", "2i", 0.0079, 0.8365, 0.7062], ["O", "2i", 0.1026, 0.6587, 0.2558], ["O", "2i", 0.1202, 0.6037, 0.0889], ["O", "2i", 0.2132, 0.2552, 0.4221], ["O", "2i", 0.2456, 0.8842, 0.5654], ["O", "2i", 0.404, 0.4962, 0.6487], ["O", "2i", 0.4501, 0.0083, 0.3468], ["O", "2i", 0.4509, 0.3861, 0.2452], ["N", "2i", 0.1386, 0.6948, 0.1438], ["N", "2i", 0.2709, 0.2472, 0.0889], ["N", "2i", 0.3276, 0.3152, 0.886], ["H", "2i", 0.0154, 0.1762, 0.5663], ["H", "2i", 0.0612, 0.6286, 0.5561], ["H", "2i", 0.179, 0.9229, 0.2322], ["H", "2i", 0.2267, 0.8065, 0.9022], ["H", "2i", 0.2407, 0.4626, 0.4581], ["H", "2i", 0.3212, 0.0802, 0.7733], ["H", "2i", 0.3292, 0.487, 0.9721], ["H", "2i", 0.3505, 0.3901, 0.792], ["H", "2i", 0.3787, 0.9565, 0.4236], ["H", "2i", 0.4138, 0.2891, 0.5379], ["H", "2i", 0.4347, 0.9565, 0.6275]], "relaxed_in": "r²SCAN+rVV10", "starting_structure": "a measured one from the Crystallography Open Database"}, "ground_state": {"method": "r²SCAN+rVV10", "program": "dft", "energy_above_hull_meV_per_atom": 289, "magnetic_order": "antiferromagnetic", "kind_of_order_is_decided_in_this_method": false}, "notes_on_the_results": {"notes": ["Every transition is moved up by 1.19 eV, which makes the least direct gap 3.10 eV, as in HSE06. The band gap in HSE06 is 3.00 eV, and without phonons nothing is absorbed between the two.", "The transition across r²SCAN+rVV10's least direct gap, at the zone-boundary point k = (0, 0.5, 0), is forbidden or nearly so: its Kane energy 2|p|²/m is under 0.01 eV. The first transition at that point whose mean Kane energy is 1 eV or more lies 1.34 eV higher.", "Some polarisation reaches 1 per μm at 3.10 eV, and each has done so by 3.65 eV. But they don't all reach it at once until 3.84 eV.", "Up to 10 eV, the mean ε₂, smoothed by 0.1 eV, has peaks of 4.2 at 4.4 eV, 2.9 at 5.8 eV, 2.0 at 7.2 eV and 1.4 at 9.6 eV.", "Sunlight (AM1.5G) offers 1.9 mA/cm² above the band gap of 3.00 eV, of which a film 500 nm thick on a mirror, with no reflection at its front, absorbs 0.8 by direct transitions. With only the radiative loss of a perfect absorber with that gap, a film's efficiency would be 1.9%.", "The remaining notes are on the crystal's structure and ground state.", "Its volume ends 7% smaller than in the measured structure from which it began. The calculation leaves out thermal and zero-point expansion.", "The magnetic order is undecided, since the lowest states are too close to rank with confidence."]}, "run_times": {"this_property": ["HSE06 single point with band energies (68 atoms, 18 k-points, bands at 6 k-points, spin-polarised): 2.3 min on 32 vCPUs (Intel Xeon).", "r²SCAN+rVV10 single point with independent-particle optics (68 atoms, 72 k-points, 36-point k-mesh for the optics, 297 bands, k·p interpolation between the k-points, spin-polarised): 7.9 min on 16 vCPUs (Intel Xeon).", "r²SCAN+rVV10 single point with independent-particle optics (68 atoms, 72 k-points, 1 k-point for the optics, 87 empty bands, spin-polarised): 7.7 min on 16 vCPUs (Intel Xeon).", "Together these used 5.4 vCPU-hours."]}}